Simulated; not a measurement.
{"formula": "La4NiRh2", "space_group": "Fdd2", "property": "orbital make-up of the electronic states", "method": {"name": "r²SCAN, with Löwdin's projections of the states", "program": "our DFT code", "known_error": "In our tests on 61 crystals, our DFT code and VASP agreed within 0.05 eV on a centre and 1 point on a share nine times in ten, but another choice of orbitals often changes a share by 10 to 60% of itself, and typically moves a centre by 0.1 eV, or by 0.3 for an early metal's d and 0.7 for a metal's p."}, "notes": ["Our DFT code projects the states on free atoms' orbitals, made orthogonal by Löwdin's method, and our own script averages over energy, so counts and shares are approximate.", "A shell's centre is the mean energy of the middle 80% of its filled states, over all its element's atoms, and its marks are the means around their 10% and 90% points. Its count includes its share of the bonds, so a formally empty shell has one too.", "Energies are from the Fermi level, and states are counted down to −12 eV, or −17 for La 5d. A shell may have gaps between its marks, so its centre is a mean and needn't be a level. Weight in a distant band can pull a mark far out, and the centre too.", "Densities of states are of both spins, and are converged to about 5%, except beside narrow peaks and in dips. Those at the Fermi level are averaged over about 0.1 eV, so beside a steep edge they take in its tail.", "The rest of the states lies in shells that aren't named, such as most elements' outer s, or in no orbital, as between the atoms. Most metals' empty p shells aren't projected on, so their neighbours' counts and shares take in part of that weight.", "The d shell of La is wide enough to take in part of the neighbours' states, so its weight in the filled states and at the Fermi level can be too high.", "The f shell of La is empty in the free atom, so its count is mixed in from other states, and its weight in the filled states and at the Fermi level depends much on the projection."], "values": {"filled_shells": {"La 5d": {"electrons_per_atom": 2.1, "centre_eV": -2.06, "lower_mark_eV": -3.3, "upper_mark_eV": -0.4}, "La 4f": {"electrons_per_atom": 0.2, "centre_eV": -2.05, "lower_mark_eV": -3.0, "upper_mark_eV": -0.3}, "Ni 3d": {"electrons_per_atom": 8.9, "centre_eV": -1.98, "lower_mark_eV": -2.6, "upper_mark_eV": -1.6}, "Rh 4d": {"electrons_per_atom": 8.4, "centre_eV": -2.68, "lower_mark_eV": -3.3, "upper_mark_eV": -1.9}}, "states_at_the_fermi_level_per_eV_per_atom": 0.64, "mean_states_per_eV_per_atom_in_ranges_from_the_fermi_level": {"−1.5 to 0 eV": 0.54, "−0.3 to 0 eV": 0.61, "0 to 0.3 eV": 0.63, "0 to 1.5 eV": 1.23}, "shares_at_the_fermi_level_percent": {"La 5d": 58, "Rh 4d": 7, "La 4f": 7, "Ni 3d": 4, "the rest": 24}, "states_at_the_fermi_level_per_eV_per_atom_of_its_element": {"La 5d": 0.65, "La 4f": 0.073, "Ni 3d": 0.18, "Rh 4d": 0.17}}, "structure": {"cell": {"a": 12.911, "b": 14.489, "c": 8.451}, "sites": [["La", "16b", 0.1194, 0.1657, 0], ["La", "16b", 0.122, 0.1677, 0.4926], ["Ni", "8a", 0, 0, 1.0013], ["Rh", "16b", -0.0021, 0.2513, 0.7471]], "relaxed_in": "r²SCAN", "starting_structure": "a calculated one from the Alexandria database"}, "ground_state": {"method": "r²SCAN", "program": "our DFT code", "energy_above_hull_meV_per_atom": 53, "magnetic_order": "none"}, "notes_on_the_results": {"notes": ["Within 1.5 eV of the Fermi level the density of states, per eV and atom and averaged over about 0.1 eV, is highest (1.68) at +1.40 eV. Within 1.5 eV of the Fermi level it is lowest (0.29) at −0.55 eV."]}, "run_times": {"this_property": ["Our DFT code, r²SCAN single point with density of states (14 atoms, 6×6×6 k-mesh, 11×11×11 k-mesh for the density of states): 4.9 min on 16 vCPUs (Intel Xeon)."]}}